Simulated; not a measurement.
{"subject": "Diffusion of one Fe adatom at a B step (with a triangular microfacet) of Ru(0001)", "series": ["Adatoms at a B step (with a triangular microfacet) of Ru(0001), in which the adatom changes", "Fe adatoms at a B step (with a triangular microfacet) of metals' close-packed faces, in which the substrate's metal changes"], "substrate": "The cell has Ru₁₀₈ and one adatom, in 8.07 × 19.12 Å at 90°, and is 24.6 Å high. It was cut from the hcp crystal (a = 2.691 Å in PBEsol, and r²SCAN+rVV10's c/a of 1.577), with close-packed rows along x, and its lowest 54 atoms are held. The slab is the vicinal (1 0 -1 8) face, whose straight steps have no kinks and lie only four or five rows apart. The clean slab was relaxed in each semilocal method, also from one random shake, which found nothing lower by over 0.02 eV. No other reconstruction was tried, whatever the real face does.", "method": {"PBEsol": "Plane-wave PAW in the DFT code, with a cutoff of 420 eV (the middle of a smooth one), 4 × 2 k-points shifted off Γ, Gaussian smearing of 0.15 eV extrapolated to zero, and a dipole correction. Spin is collinear, with a free moment. Each site and saddle is converged to 0.03 eV/Å on DFT's own forces, and each saddle's DFT curvature along its path is negative or nearly zero, unless a doubt says otherwise. Forces had an SCF tolerance of 1e-6 eV an atom, which is looser than the default. Each energy had the default, and the program's search for lower electronic states. In a magnetic slab that search keeps the order of the slab's moments.", "r²SCAN+rVV10": "Converged in the same way at its own lattice constant (+0.2%), with a cutoff of 510 eV. Its points began at PBEsol's, and it had no search of its own for other sites or paths.", "RPBE": "Converged in the same way at its own lattice constant (+1.6%), with a cutoff of 420 eV. Its points began at PBEsol's, and it had no search of its own for other sites or paths.", "search": "The learned potential PET-OMat-S v1.0.0, corrected to this case's 53 PBEsol points, proposed the structures. From 17 unlike places it found 8 sites and traced 5 paths between sites, and 3 exchanges with one surface atom, of which DFT followed the lowest if it came within about 0.6 eV of the hops. Every energy here is DFT's, but which sites a saddle joins, and the stability of each point in other directions, rest on that corrected potential.", "left_out": "The energies have no zero-point or thermal part, and no spin–orbit coupling. The cell is neutral, and the surface has no defects but those named."}, "known_errors": ["Against 5 measured barriers along steps, r²SCAN+rVV10's median error is 35% (0.27 eV), and against 10 measured Ehrlich–Schwoebel barriers it is 0.15 eV (120% of their mean size), with 0.68 eV the worst. PBEsol's are 39% and 136%, and RPBE's 30% and 98%. Always guessing the median measured value would err by 18% and 0.05 eV (44%), so both miss our marks. It was noticed afterwards that one measured descent probably counts from a trap at the step's brink. Counted so, r²SCAN+rVV10's median error falls to 0.10 eV (85%), which still misses. Real steps have kinks, at which descent can be easier. On flat faces, mostly of metals, r²SCAN+rVV10's barriers have a median error of 26% against 87 measurements, which misses our mark of 20%.", "Against 26 measured adsorption energies of metal atoms, nearly all on metals, r²SCAN+rVV10's median error is 26% (0.53 eV; always guessing the measured median gives 15%), and it binds too strongly in 21. That misses our mark of 10%.", "A harder search from other starts, begun on another potential, was made for 7 random cases of this sort (1 slower one had not ended, and may do worse). It changed none of 27 barriers by over 0.03 eV, and 1 more had a value in only one of the searches. Rearranged structures are only met by chance, and it met one over 0.1 eV below the usual search's lowest in none of those cases.", "In 4 random cases at steps, one more layer with a finer k-mesh and more vacuum changed barriers by a mean of 0.02 eV (4% of their mean size) and at most 0.05 eV, and adsorption energies by a mean of 0.01 eV (1% or less of their mean size) and at most 0.01 eV. It changed one case's Ehrlich–Schwoebel barriers by more, from +0.09 to -0.06 eV by a hop, and from -0.07 to -0.16 by exchange. Wider terraces weren't tried. "], "meanings": "An adsorption energy is from the clean slab and the free atom, and is negative where the atom binds. The terrace's hop runs along the step, between the first and second rows behind the edge's own. A barrier for descending counts from the lowest site at the brink, or from the terrace's if the brink has none. An Ehrlich–Schwoebel barrier is the descent's saddle less that of the terrace's hop. In an exchange the adatom takes the place of an atom of the edge, and pushes it out to the step's foot. Exchange on the terrace and along the foot isn't covered, though on some (100) faces it is the terrace's easier move.", "doubts": ["Some of these results are doubtful; see the notes after them."], "energies_eV": {"barrier for hopping on the terrace": {"PBEsol": 0.304, "r²SCAN+rVV10": 0.244, "RPBE": 0.249}, "barrier for hopping along the step's foot": {"PBEsol": 0.528, "r²SCAN+rVV10": 0.571, "RPBE": 0.492}, "barrier for descending by a hop": {"PBEsol": 0.708, "r²SCAN+rVV10": 0.792, "RPBE": 0.614}, "Ehrlich–Schwoebel barrier, by a hop": {"PBEsol": 0.555, "r²SCAN+rVV10": 0.702, "RPBE": 0.502}, "barrier for descending by exchange": {"PBEsol": 0.821, "r²SCAN+rVV10": 0.785, "RPBE": 0.773}, "Ehrlich–Schwoebel barrier, by exchange": {"PBEsol": 0.668, "r²SCAN+rVV10": 0.695, "RPBE": 0.661}, "energy at the step's foot, from the terrace": {"PBEsol": -0.65, "r²SCAN+rVV10": -0.65, "RPBE": -0.525}, "adsorption energy at the step's foot": {"PBEsol": -5.417, "r²SCAN+rVV10": -4.916, "RPBE": -4.165}}, "agreement_between_methods": ["The barrier for hopping along the step's foot spans 0.079 eV among these 3 methods, or 15% of their mean size.", "The adsorption energy at the step's foot spans 1.252 eV among these 3 methods, or 26% of their mean size.", "Of descent by a hop and descent by exchange, descent by a hop is lower in PBEsol and RPBE, while the two lie within 0.02 eV in r²SCAN+rVV10.", "They agree on the sign of each energy that more than one of them gives."], "rates_per_second": {"about": "At 25, 100, 250 and 400 °C, for crossing one copy of that saddle from the site that its barrier counts from, by transition-state theory with no tunnelling or recrossing. Every method takes PBEsol's prefactors, which treat the adatom alone, on a held slab, as a quantum harmonic oscillator. The prefactors haven't been checked against measurements, and an error of 0.1 eV in a barrier changes a rate 49-fold at 25 °C and 5.6-fold at 400 °C.", "hopping on the terrace": {"prefactor": "3.1e12, 3.0e12, 3.0e12, 3.0e12 (from vibrations of 3.6, 3.6 and 6.6 THz at the site, and 4.3 and 6.6 THz across the saddle)", "PBEsol": "2.2e7, 2.4e8, 3.6e9, 1.6e10", "r²SCAN+rVV10": "2.3e8, 1.5e9, 1.4e10, 4.5e10", "RPBE": "1.9e8, 1.3e9, 1.2e10, 4.1e10", "fastest_over_slowest": "10, 6.5, 3.8, 2.8"}, "hopping along the step's foot": {"prefactor": "2.5e12, 2.5e12, 2.5e12, 2.5e12 (from vibrations of 2.9, 4.5 and 6.6 THz at the site, and 5.6 and 6.1 THz across the saddle)", "PBEsol": "3.0e3, 1.9e5, 2.1e7, 2.8e8", "r²SCAN+rVV10": "5.7e2, 4.9e4, 8.0e6, 1.3e8", "RPBE": "1.2e4, 5.7e5, 4.6e7, 5.2e8", "fastest_over_slowest": "22, 12, 5.8, 3.9"}, "descending by a hop": {"prefactor": "2.6e12, 2.6e12, 2.6e12, 2.6e12 (from vibrations of 3.2, 3.6 and 6.8 THz at the site, and 4.6 and 6.6 THz across the saddle)", "PBEsol": "2.8e0, 7.1e2, 3.9e5, 1.3e7", "r²SCAN+rVV10": "1.1e-1, 5.2e1, 6.1e4, 3.1e6", "RPBE": "1.1e2, 1.3e4, 3.2e6, 6.6e7", "fastest_over_slowest": "1.0e3, 2.5e2, 52, 22"}, "descending by exchange": {"prefactor": "3.1e12, 3.0e12, 3.0e12, 3.0e12 (assumed to be that for hopping on the terrace, so these rates may be tenfold off or more)", "PBEsol": "4.0e-2, 2.5e1, 3.7e4, 2.2e6", "r²SCAN+rVV10": "1.6e-1, 7.6e1, 8.3e4, 4.0e6", "RPBE": "2.6e-1, 1.1e2, 1.1e5, 4.9e6", "fastest_over_slowest": "6.5, 4.4, 2.9, 2.3"}}, "sites_and_saddles_in_PBEsol": {"terrace site": {"nearest_neighbours_A": "2 Ru at 2.36, 1 Ru at 2.38", "distance_beyond_the_edge's_row_A": -3.77, "height_over_the_edge's_row_A": 1.77, "most_displaced_atom_of_the_slab": "Ru, by 0.09 Å", "adatom's_Bader_charge_e": 0.3, "adatom's_Hirshfeld_moment_muB": 2.99, "cell's_moment_muB": 2.93, "change_in_the_work_function_eV": -0.26, "atoms_around_the_adatom_A": "Fe 0.00 0.00 0.00; Ru 1.40 -0.43 -1.85; Ru -1.40 -0.42 -1.85; Ru 0.00 1.98 -1.31; Ru 0.00 -2.65 -2.38; Ru 2.69 1.91 -1.36; Ru -2.69 1.91 -1.36; Ru 0.00 0.84 -3.69"}, "saddle on the terrace": {"energy_over_the_terrace_site_eV": 0.304, "nearest_neighbours_A": "1 Ru at 2.31, 1 Ru at 2.32, 1 Ru at 2.69", "distance_beyond_the_edge's_row_A": -3.25, "height_over_the_edge's_row_A": 1.83, "most_displaced_atom_of_the_slab": "Ru, by 0.09 Å", "adatom's_Bader_charge_e": 0.32, "adatom's_Hirshfeld_moment_muB": 3.11, "cell's_moment_muB": 3.15, "change_in_the_work_function_eV": -0.29, "adatom's_rough_share_of_the_motion_along_the_path": 0.96, "atoms_around_the_adatom_A": "Fe 0.00 0.00 0.00; Ru 0.48 -0.95 -2.05; Ru -0.97 1.49 -1.50; Ru 1.75 1.41 -1.48; Ru -2.25 -0.88 -2.01; Ru 0.42 3.59 -1.06; Ru 3.13 -0.88 -2.04; Ru -0.92 0.35 -3.86; Ru -0.92 -3.14 -2.56; Ru -3.63 1.42 -1.54"}, "site at the brink": {"energy_over_the_terrace_site_eV": 0.151, "nearest_neighbours_A": "2 Ru at 2.37, 1 Ru at 2.38", "distance_beyond_the_edge's_row_A": -1.48, "height_over_the_edge's_row_A": 1.8, "most_displaced_atom_of_the_slab": "Ru, by 0.08 Å", "adatom's_Bader_charge_e": 0.3, "adatom's_Hirshfeld_moment_muB": 3.01, "cell's_moment_muB": 3.01, "change_in_the_work_function_eV": -0.25, "atoms_around_the_adatom_A": "Fe 0.00 0.00 0.00; Ru 1.40 -0.37 -1.87; Ru -1.40 -0.37 -1.87; Ru 0.00 1.91 -1.43; Ru 0.00 -2.62 -2.39; Ru 2.70 1.84 -1.41; Ru -2.70 1.84 -1.41; Ru 0.00 0.87 -3.70"}, "saddle of the descent by a hop": {"energy_over_the_terrace_site_eV": 0.859, "nearest_neighbours_A": "2 Ru at 2.26", "distance_beyond_the_edge's_row_A": 0.81, "height_over_the_edge's_row_A": 1.58, "most_displaced_atom_of_the_slab": "Ru, by 0.10 Å", "adatom's_Bader_charge_e": 0.25, "adatom's_Hirshfeld_moment_muB": 2.97, "cell's_moment_muB": 2.62, "change_in_the_work_function_eV": -0.26, "adatom's_rough_share_of_the_motion_along_the_path": 0.99, "atoms_around_the_adatom_A": "Fe 0.00 0.00 0.00; Ru -1.43 -0.43 -1.69; Ru 1.43 -0.43 -1.69; Ru 0.00 -2.60 -2.18; Ru 0.00 0.92 -3.45; Ru -2.70 -2.62 -2.20; Ru 2.70 -2.62 -2.20"}, "saddle of the descent by exchange": {"energy_over_the_terrace_site_eV": 0.972, "nearest_neighbours_A": "1 Ru at 2.23, 2 Ru at 2.36", "distance_beyond_the_edge's_row_A": -0.76, "height_over_the_edge's_row_A": 1.14, "most_displaced_atom_of_the_slab": "Ru, by 1.16 Å, with its neighbours 1 Fe at 2.23, 2 Ru at 2.47 Å", "adatom's_Bader_charge_e": 0.28, "adatom's_Hirshfeld_moment_muB": 2.78, "cell's_moment_muB": 3.39, "change_in_the_work_function_eV": -0.1, "adatom's_rough_share_of_the_motion_along_the_path": 0.46, "atoms_around_the_adatom_A": "Fe 0.00 0.00 0.00; Ru 0.00 2.12 -0.68; Ru 1.42 -1.25 -1.42; Ru -1.42 -1.25 -1.42; Ru 2.65 1.02 -0.93; Ru -2.65 1.02 -0.93; Ru 0.00 0.06 -3.22; Ru 1.35 2.36 -2.73; Ru -1.35 2.36 -2.73; Ru 0.00 -3.47 -1.93"}, "site at the step's foot": {"energy_over_the_terrace_site_eV": -0.65, "nearest_neighbours_A": "1 Ru at 2.38, 2 Ru at 2.51, 2 Ru at 2.64", "distance_beyond_the_edge's_row_A": 2.31, "height_over_the_edge's_row_A": -0.15, "most_displaced_atom_of_the_slab": "Ru, by 0.08 Å", "adatom's_Bader_charge_e": 0.33, "adatom's_Hirshfeld_moment_muB": 2.99, "cell's_moment_muB": 3.02, "change_in_the_work_function_eV": -0.07, "atoms_around_the_adatom_A": "Fe 0.00 0.00 0.00; Ru 0.00 -0.97 -2.17; Ru -1.37 1.31 -1.64; Ru 1.37 1.31 -1.64; Ru -1.35 -2.25 -0.35; Ru 1.35 -2.25 -0.35; Ru -2.70 -0.93 -2.10; Ru 2.70 -0.93 -2.10; Ru 0.00 3.62 -1.17; Ru 0.00 1.04 -3.86"}, "saddle along the step's foot": {"energy_over_the_terrace_site_eV": -0.122, "nearest_neighbours_A": "1 Ru at 2.32, 1 Ru at 2.33, 2 Ru at 2.68", "distance_beyond_the_edge's_row_A": 2.23, "height_over_the_edge's_row_A": -0.04, "most_displaced_atom_of_the_slab": "Ru, by 0.12 Å", "adatom's_Bader_charge_e": 0.37, "adatom's_Hirshfeld_moment_muB": 3.08, "cell's_moment_muB": 3.16, "change_in_the_work_function_eV": -0.1, "adatom's_rough_share_of_the_motion_along_the_path": 0.97, "atoms_around_the_adatom_A": "Fe 0.00 0.00 0.00; Ru 0.00 1.47 -1.80; Ru 0.00 -2.29 -0.41; Ru 1.35 -0.84 -2.16; Ru -1.35 -0.84 -2.16; Ru 2.69 -2.20 -0.42; Ru -2.69 -2.20 -0.42; Ru 2.69 1.41 -1.76; Ru -2.69 1.41 -1.76; Ru 1.34 3.72 -1.28; Ru -1.34 3.72 -1.28; Ru 0.00 -3.16 -2.75"}}, "clean_surface": {"work_function_eV": {"PBEsol": 4.85, "r²SCAN+rVV10": 4.81, "RPBE": 4.54}, "largest_Hirshfeld_moment_of_an_atom_muB": {"PBEsol": 0.0, "r²SCAN+rVV10": 0.88, "RPBE": 0.0}}, "free_atom": {"moment_muB": {"PBEsol": 4.0, "r²SCAN+rVV10": 4.0, "RPBE": 4.0}}, "notes_on_the_results": {"doubts": ["For the saddle on the terrace, the program warned in r²SCAN+rVV10 that a lower magnetic order may exist.", "For the terrace site, saddle on the terrace, site at the brink, saddle of the descent by a hop, site at the step's foot and saddle along the step's foot, the program warned in r²SCAN+rVV10 that it couldn't confirm the electronic state as the lowest.", "The clean slab is magnetic in r²SCAN+rVV10 (up to 0.88 μB on an atom), but not in PBEsol and RPBE. That magnetism may be an error of the functional, which its values then carry."]}, "run_times": ["r²SCAN+rVV10 relaxation of a bulk metal in the DFT code (2 atoms): 12 s on 8 vCPUs (AMD EPYC).", "r²SCAN+rVV10 relaxation of a clean slab (108 atoms): 201 s on one H100.", "PBEsol relaxation of a bulk metal in the DFT code (2 atoms): 8 s on 8 vCPUs (AMD EPYC).", "PBEsol relaxation of a clean slab, 2 runs (108 atoms): 13 to 35 s each on one H100.", "search for sites and paths on the learned potential PET-OMat-S v1.0.0 (109 atoms): 264 s on 8 vCPUs (AMD EPYC).", "PBEsol single points that steer the search in the DFT code, 6 runs (109 atoms): 18 to 20 s each on one H100.", "search for sites and paths on the learned potential PET-OMat-S v1.0.0, corrected to the DFT points so far, 4 runs (109 atoms): 198 to 354 s each on 8 vCPUs (AMD EPYC).", "PBEsol points that settle a minimum, and its search for lower states, in the DFT code, 4 runs (109 atoms): 37 to 64 s each on one H100.", "PBEsol points that settle a saddle, and its search for lower states, in the DFT code, 5 runs (109 atoms): 43 to 243 s each on one H100.", "PBEsol single point of a clean slab, with the search for lower states, in the DFT code (108 atoms): 27 s on one H100.", "PBEsol states of a free atom in the DFT code (1 atoms): 20 s on 8 vCPUs (AMD EPYC).", "PBEsol single points for the adatom's vibrations in the DFT code, 6 runs (109 atoms): 43 to 53 s each on one H100.", "r²SCAN+rVV10 single point of a clean slab, with the search for lower states, in the DFT code (108 atoms): 180 s on one H100.", "r²SCAN+rVV10 states of a free atom in the DFT code (1 atoms): 74 s on 8 vCPUs (AMD EPYC).", "r²SCAN+rVV10 points that settle a minimum, and its search for lower states, in the DFT code, 3 runs (109 atoms): 146 to 298 s each on one H100.", "r²SCAN+rVV10 points that settle a saddle, and its search for lower states, in the DFT code, 4 runs (109 atoms): 291 to 604 s each on one H100.", "RPBE relaxation of a bulk metal in the DFT code (2 atoms): 8 s on 8 vCPUs (AMD EPYC).", "RPBE relaxation of a clean slab, 2 runs (108 atoms): 15 to 30 s each on one H100.", "RPBE single point of a clean slab, with the search for lower states, in the DFT code (108 atoms): 28 s on one H100.", "RPBE states of a free atom in the DFT code (1 atoms): 76 s on 8 vCPUs (AMD EPYC).", "RPBE points that settle a minimum, and its search for lower states, in the DFT code, 3 runs (109 atoms): 40 to 176 s each on one H100.", "RPBE points that settle a saddle, and its search for lower states, in the DFT code, 4 runs (109 atoms): 67 to 284 s each on one H100."]}